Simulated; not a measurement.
{"formula": "K3Ca2SnCl9", "space_group": "P-3m1", "property": "Mössbauer parameters", "of": {"nucleus": "119Sn"}, "method": {"name": "r²SCAN+rVV10", "program": "dft", "known_error": "In our tests its isomer shifts missed 27 measured ones by 0.12 mm/s on average, and its splittings were typically a quarter off, and too large for tin(II)."}, "notes": ["The parameters are for atoms at rest. Velocities are for the γ ray of 23.87 keV. The splitting has the sign of eQVzz, for the excited level's tabulated quadrupole moment Q of −132 mb (Stone, IAEA, INDC(NDS)-0833, 2021).", "The isomer shift is against CaSnO₃ or SnO₂, from the density at the nucleus by a straight line that is fitted to the measured shifts of 27 sites. How well it ranks similar crystals hasn't been tested.", "Spin–orbit coupling is left out, which can move the gradients at and beside Sn. In our tests it moved some heavy elements' by next to nothing, and Bi's in Bi₂Se₃ by over half.", "The remaining notes are on the crystal's structure and ground state.", "The gap of a halide in r²SCAN+rVV10 is typically 25 to 35% too narrow, by our tests."], "caution": "The crystal's structure or ground state is in some doubt; see the notes after the results.", "structure": {"cell": {"a": 7.527, "c": 9.617}, "sites": [["K", "1a", 0, 0, 0], ["K", "2d", "1/3", "2/3", 0.271], ["Ca", "2d", "1/3", "2/3", 0.8341], ["Sn", "1b", 0, 0, 0.5], ["Cl", "3e", 0.5, 0, 0], ["Cl", "6i", 0.1624, 0.8376, 0.6868]], "relaxed_in": "r²SCAN+rVV10", "starting_structure": "a calculated one from the Alexandria database"}, "values": {"sites": {"Sn": {"isomer_shift_mm_per_s": 4.43, "quadrupole_splitting_mm_per_s": 0.22, "Vzz_1e21_V_per_m2": -2.64, "asymmetry": 0, "Vzz_axis": "along c"}}}, "ground_state": {"method": "r²SCAN+rVV10", "program": "dft", "energy_above_hull_meV_per_atom": 92, "magnetic_order": "none"}, "notes_on_the_results": {"notes": ["By Löwdin's projections, Sn's valence shell holds 1.94 s and 1.32 p electrons, of which the p orbital along the axis of Vzz holds 0.46 electrons, and the two across it 0.43 each on average. These counts move charge from anions to cations, so they compare only between sites with like neighbours, and to about 0.03 electron. In our tests an imbalance of under 0.2 electron followed the gradient poorly. In a few test crystals an s electron was worth about +3.6 mm/s of shift, and a p electron −0.4.", "The remaining notes are on the crystal's structure and ground state.", "The crystal's relaxation moved far from the starting structure."]}, "run_times": {"this_property": ["r²SCAN+rVV10 single point with electric field gradients (15 atoms, 100 k-points): 31 s on 4 vCPUs (Intel Xeon).", "r²SCAN+rVV10 single point (15 atoms, 100 k-points): 28 s on 4 vCPUs (Intel Xeon).", "Together these used 3.9 vCPU-minutes."]}}